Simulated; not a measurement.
{"formula": "CaMg2Ag2Sn2", "space_group": "R-3m", "property": "electric field gradients and quadrupole couplings", "method": {"name": "r²SCAN", "program": "dft", "known_error": "In our tests on 74 crystals, 83 quadrupole couplings of various elements lay typically 10% from the measured ones, and within 25% four times in five, though small ones can be far off."}, "notes": ["The gradients are for atoms at rest. Vzz is the tensor's principal value of largest size. A coupling is the size of eQVzz/h, for the isotope's tabulated quadrupole moment Q (Stone, IAEA, INDC(NDS)-0833, 2021).", "Spin–orbit coupling is left out, which can move the gradients at and beside Sn. In our tests it moved some heavy elements' by next to nothing, and Bi's in Bi₂Se₃ by over half."], "caution": "Some of these results are doubtful; see the notes after them.", "values": {"sites": {"Ca": {"Vzz_1e21_V_per_m2": 0.13, "asymmetry": 0.0, "isotope": "43Ca", "quadrupole_coupling_size_MHz": 0.124, "highest_NQR_line_MHz": 0.027}, "Mg": {"Vzz_1e21_V_per_m2": 0.33, "asymmetry": 0.0, "Vzz_axis": "along c (towards a neighbouring Sn)", "isotope": "25Mg", "quadrupole_coupling_size_MHz": 1.59, "highest_NQR_line_MHz": 0.477}, "Ag": {"Vzz_1e21_V_per_m2": 6.85, "asymmetry": 0.0}, "Sn": {"Vzz_1e21_V_per_m2": null}}}, "structure": {"cell": {"a": 4.696, "c": 25.384}, "sites": [["Ca", "3a", 0, 0, 0], ["Mg", "6c", 0, 0, 0.1373], ["Ag", "6c", 0, 0, 0.4379], ["Sn", "6c", 0, 0, 0.2572]], "relaxed_in": "r²SCAN", "starting_structure": "a calculated one from the Alexandria database"}, "ground_state": {"method": "r²SCAN", "program": "dft", "energy_above_hull_meV_per_atom": 15, "magnetic_order": "none"}, "notes_on_the_results": {"notes": ["In 10²¹ V/m², Vzz comes out as +0.18 (asymmetry 0.00) at Sn. That isn't given as a value, since it changes much with the k-points.", "At Ca and Ag, a coarser mesh of k-points may change the gradient by up to a quarter, or by 0.04 × 10²¹ V/m² where it is small."]}, "run_times": {"this_property": ["r²SCAN single point with electric field gradients (7 atoms, 2,916 k-points): 14 s on 16 vCPUs (AMD EPYC).", "r²SCAN single point with electric field gradients (7 atoms, 1,323 k-points): 19 s on 4 vCPUs (AMD EPYC).", "Together these used 5.0 vCPU-minutes."]}}